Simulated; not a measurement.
{"formula": "OsOF5", "space_group": "Pnma", "property": "band gap", "method": {"name": "HSE06, without phonons or spin–orbit coupling", "program": "dft", "known_error": "In our one test on a magnet of a 4d or 5d metal HSE06's gap was about 2 eV wider than the measured one, and in 44 magnetic insulators of 3d metals it missed by 0.7 eV on average."}, "notes": ["The least direct gap is taken within one spin.", "Excitations within a partly filled d shell can absorb light far below this gap.", "Spin–orbit coupling, which is left out, may change this gap.", "An atomic sphere holds only a third to three quarters of a 4d or 5d ion's spin.", "Coordinates of k are in the reciprocal axes of the conventional cell.", "The remaining notes are on the crystal's structure and ground state.", "The magnetic orders were compared without spin–orbit coupling, which is strong on Os, and can change which is lowest.", "r²SCAN+rVV10 can choose the wrong magnetic order, or give one to a crystal that really has none."], "caution": "The crystal's structure or ground state is in some doubt; see the notes after the results.", "structure": {"cell": {"a": 9.076, "b": 8.363, "c": 4.815}, "sites": [["Os", "4c", 0.1148, 0.25, 0.0578], ["O", "4c", 0.0037, 0.25, 0.7835], ["F", "4c", 0.235, 0.25, 0.3766], ["F", "8d", 0.0112, 0.0935, 0.2485], ["F", "8d", 0.2421, 0.0951, 0.9282]], "relaxed_in": "r²SCAN+rVV10", "starting_structure": "a calculated one from the Materials Project"}, "values": {"band_gap_eV": 2.75, "gap_type": "between opposite spins", "valence_top_at": "zone-boundary point k = (0, 0.5, 0.5)", "conduction_bottom_at": "Γ", "least_direct_gap_eV": 2.81, "least_direct_gap_at": "Γ", "band_gap_with_spin_orbit_eV": null, "sizes_of_the_largest_moments_within_atomic_spheres_μB": {"Os": 0.4, "O": 0.12}}, "ground_state": {"method": "r²SCAN+rVV10", "program": "dft", "energy_above_hull_meV_per_atom": 0, "band_gap_eV": 1.27, "band_gap_with_spin_orbit_eV": 1.12, "magnetic_order": "ferromagnetic", "kind_of_order_is_decided_in_this_method": false}, "notes_on_the_results": {"notes": ["The valence top is in the majority spin, and the conduction bottom in the other.", "HSE06 with spin–orbit coupling isn't set up here for magnets. The change that the coupling makes in r²SCAN+rVV10 would leave a gap of 2.60 eV, but what it does to this partly filled shell there needn't hold in HSE06.", "The remaining notes are on the crystal's structure and ground state.", "The magnetic order is undecided, since the lowest states are too close to rank with confidence.", "The gap depends on the order: in r²SCAN+rVV10 and on the same k-points, another state, with opposed spins and no net moment, has a gap that is 0.05 eV wider."]}, "run_times": {"this_property": ["HSE06 single point with band energies (28 atoms, 45 k-points, bands at 10 k-points, spin-polarised): 3.2 min on 16 vCPUs (Intel Xeon)."]}}